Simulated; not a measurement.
{"formula": "KBePO4", "space_group": "Pna2_1", "property": "point defect", "of": {"defect": "Al on Be's site"}, "method": {"name": "r²SCAN supercell at one k-point, searched from several starting structures in PBEsol, corrected for its size, and set against HSE06's band edges", "program": "VASP 6.6.1, with our DFT code for the band edges and the permittivity, and pydefect 0.10.1 for the correction"}, "notes": ["Charges from +1 to −1 were calculated, in a supercell of 56 atoms whose images lie 9.7 Å apart. There, at one mean-value k-point, away from Γ, VASP relaxed twelve defect structures with PBEsol, and then, with r²SCAN, the best at each charge that the defect held. A relaxation stops, often at its first step in the second functional, once it is predicted to gain under 4 meV more in the first or 8 meV in the second, and that gain is counted. One that runs out of steps may have up to 50 meV left. The size correction (after Kumagai and Oba) uses a static permittivity of 6.0 to 7.0 by axis.", "The remaining notes are on the crystal's structure and ground state.", "The gap in r²SCAN is typically 20 to 30% too narrow, by our tests."], "caution": "Some of these results are doubtful; see the notes after them.", "structure": {"cell": {"a": 8.342, "b": 8.503, "c": 4.93}, "sites": [["K", "4a", 0.0019, 0.2133, 0], ["Be", "4a", 0.1836, 0.4113, 0.5112], ["P", "4a", 0.191, 0.5813, 0.0126], ["O", "4a", 0.009, 0.5914, 0.0126], ["O", "4a", 0.241, 0.2388, 0.6096], ["O", "4a", 0.2474, 0.043, 0.2255], ["O", "4a", 0.2486, 0.4513, 0.2085]], "relaxed_in": "r²SCAN", "starting_structure": "a measured one from the Crystallography Open Database"}, "values": {"host_band_gap_eV": 7.21, "stable_charges": [1, -1], "transition_levels": [{"charges": "+1/-1", "above_valence_band_eV": 5.62, "below_conduction_band_eV": 1.59}], "formation_energy_with_fermi_level_at_valence_band_top_eV": {"+1": -3.43, "0": 2.62, "-1": 7.8}, "formation_energy_with_fermi_level_in_mid_gap_eV": 0.17, "growth_for_these_energies": {"favours_the_defect": "most", "chemical_potentials_from_elements_at_0_K_eV": {"Al": -2.72, "Be": -2.58}, "in_equilibrium_with": ["solid K₃P₇ (structure by analogy)", "solid KAl₁₁O₁₇ from the Materials Project", "solid K₄P₂O₇ (structure by analogy)", "solid K₃Al₂(PO₄)₃ from the Materials Project"]}, "capture_of_a_carrier": {"charge_before": -1, "captures": "hole", "zero_phonon_line_eV": 5.18, "relaxation_energy_eV": 2.82, "mean_phonon_energy_meV": null, "huang_rhys_factor": null, "classical_barrier_to_nonradiative_capture_eV": null, "emission_peak_if_radiative_eV": 2.37, "emission_width_at_300_K_eV": 0.99}}, "ground_state": {"method": "r²SCAN", "program": "our DFT code", "energy_above_hull_meV_per_atom": 0, "magnetic_order": "none"}, "notes_on_the_results": {"notes": ["Aligned by the mean electrostatic potential, HSE06's valence-band top lies 0.86 eV below r²SCAN's, and its conduction-band bottom 0.28 eV above r²SCAN's, whose gap is 6.08 eV with the supercell's settings. Unless it is said below, a deep level stays put while those edges move, so its depth changes by that edge's shift.", "The level (+1/−1) takes more than one electron at once (negative U), and there the charge 0 lies 0.44 eV higher.", "At a charge of +1, it has 4 O at 1.71 to 1.74 Å, where Be had 4 O at 1.61 to 1.64 Å. At a charge of −1, it has 4 O at 1.69 to 1.90 Å, where Be had 4 O at 1.61 to 1.64 Å, and lies 0.4 Å off the site, and one O atom has moved 1.9 Å off its site.", "At a charge of −1 the defect can capture a hole from the valence-band top, which frees 5.18 eV. The atoms then rearrange, by 10.7 amu^½ Å in mass-weighted distance, and give 2.82 eV to phonons, so the emission peaks at 2.37 eV. Of that relaxation, 0.54 eV is the correction for the cell's size, mostly for the ions' polarisation beyond it. The motion and its forces are only those within the cell. An atom moves by 1.5 Å or more, so that distance is too long if a like site lies nearer. By the forces that set off that motion, the phonons' mean energy is 42 meV, and so the Huang–Rhys factor is 66. That makes the band 0.81 eV wide at half its height in the cold, and 0.99 eV at 300 K. The two states' parabolas cross 0.50 eV up, which is the classical barrier to capture without light. Any error in HSE06's gap passes into these energies. This capture is at the level (0/−1), 5.18 eV above the valence-band top and 2.03 eV below the conduction-band bottom. That isn't among the levels above, since the state at a charge of 0 misses being stable by 0.44 eV where it comes nearest. In that state, with one unpaired electron and 53% of the atoms' spin on one Al and two K, it has 4 O at 1.80 to 1.86 Å, where Be had 4 O at 1.61 to 1.64 Å, and lies 0.3 Å off the site. One pair of parabolas doesn't describe so long a move, so the phonons' energy, the Huang–Rhys factor and the barrier can't be trusted. The hole is taken from its band's edge, though by this method it first traps itself in this crystal, by 0.92 eV, which would lower the zero-phonon line by as much. In our tests in GaN, this method's emission peaks were 0.15 to 0.9 eV too low.", "At a charge of −1 at least one starting structure didn't settle, or rearranged the whole cell, and is left out.", "O₂ is taken as no richer than at 1000 K and 1 bar, and all else is at 0 K. With the Fermi level less than 3.43 eV above the valence-band top its energy is below zero, so it would form until it had pushed the Fermi level back.", "Only the nearest neighbours are listed, so longer bonds may be left out. HSE06 often makes so wide a gap too narrow, by a few tenths of an eV or, in the widest, by over 2 eV, so levels may lie further from one edge or both than is given, and one just inside the true gap may be missed. The edges' error also passes into the formation energies of charged states, and of those with a shallow or localised carrier."], "on_the_method": {"known_error": "Twenty donors' levels were 0.15 eV from measured ones on average, but the seven deeper than 0.1 eV were 0.4 off and the worst 1.4; formation energies were 0.5 eV off for Schottky and Frenkel pairs, nearly all in halides, and a like calculation of neutral oxygen vacancies was 0.8 eV off."}}, "run_times": {"this_property": ["Our DFT code, r²SCAN single point (28 atoms, 24 k-points): 12 s on 4 vCPUs (AMD EPYC).", "Our DFT code, HSE06 single point (28 atoms, 16 k-points): 62 s on 16 vCPUs (AMD EPYC).", "Our DFT code, r²SCAN single point with band energies (28 atoms, 54 k-points, bands at 4 k-points): 21 s on 4 vCPUs (AMD EPYC).", "Our DFT code, r²SCAN DFPT Γ-point phonons, permittivity and Born charges with their ground state (28 atoms, 24 k-points, further k-points of its own for the field's response): 67 s on 16 vCPUs (AMD EPYC).", "pydefect, finite-size charge corrections, 12 runs: 2 to 3 s each on 4 vCPUs (AMD EPYC), summing to 26 s.", "Its runs, timed or not, include those on the perfect crystal, and any on an element, but not those behind its hull of competing phases."]}}